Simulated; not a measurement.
{"formula": "CuCdGaS3", "space_group": "Cm", "property": "point defect", "of": {"defect": "Mn on Cu's site"}, "method": {"name": "DD-RSH-CAM supercell at one k-point, with the atoms held where r²SCAN left them after a search in PBEsol, and corrected for its size", "program": "VASP 6.6.1, with our DFT code for the band gap and the permittivities, our DFT code for the step to the valence-band top, and pydefect 0.10.1 for the correction", "known_error": "Only four levels of V to Ni in semiconductors were checked, which were 0.5 eV from measured ones on average and up to 1.2. Any check of this hybrid's levels against measurement, here or in the notes, used r²SCAN's step from the supercell's highest filled level to the valence-band top. None was repeated with the hybrid's own step, which is used here. That step is calculated in our DFT code, and is taken to be the same in VASP."}, "notes": ["Charges from +4 to −2 were calculated, in a supercell of 48 atoms whose images lie 9.5 Å apart. There, at one mean-value k-point, away from Γ, VASP relaxed 39 defect structures with PBEsol, and then, with r²SCAN, the best at each charge that the defect held. A relaxation stops, often at its first step in the second functional, once it is predicted to gain under 4 meV more in the first or 8 meV in the second, and that gain is counted. One that runs out of steps may have up to 50 meV left. The size correction (after Kumagai and Oba) uses a static permittivity of 9.8 to 11.1 by axis.", "Where Mn has a partly filled d or f shell, its levels are less sure, since its structures and spins come from semilocal functionals, and a hybrid too can misplace such a shell.", "Only the nearest neighbours are listed, so longer bonds may be left out.", "The remaining notes are on the crystal's structure and ground state.", "r²SCAN puts Cu's and Ag's filled d levels too high, so such a compound's gap is typically 0.6 to 1.1 eV too narrow, and can close."], "caution": "Some of these results are doubtful; see the notes after them.", "structure": {"cell": {"a": 12.859, "b": 3.847, "c": 5.548, "beta": 115.39}, "sites": [["Cu", "2a", 0, 0, 0], ["Cd", "2a", 0.3315, 0, 0.3166], ["Ga", "2a", 0.6579, 0, 0.6318], ["S", "2a", 0.1497, 0, 0.87], ["S", "2a", 0.5075, 0, 0.2279], ["S", "2a", 0.8307, 0, 0.6121]], "relaxed_in": "r²SCAN", "starting_structure": "a calculated one, made by putting other elements into a structure from the Materials Project or the Crystallography Open Database and relaxing it with the learned potential PET-OMat"}, "values": {"host_band_gap_eV": 2.0, "stable_charges": [2, 1, 0], "further_charges_may_be_stable": true, "transition_levels": [{"charges": "+2/+1", "above_valence_band_eV": 1.0, "below_conduction_band_eV": 1.01}, {"charges": "+1/0", "above_valence_band_eV": null, "below_conduction_band_eV": null}]}, "ground_state": {"method": "r²SCAN", "program": "our DFT code", "energy_above_hull_meV_per_atom": 28, "magnetic_order": "none"}, "notes_on_the_results": {"notes": ["VASP then ran DD-RSH-CAM on three of the defect's structures and on the perfect cell, with the atoms held. Those are the states that were stable in r²SCAN or might become so, with any other spin that lay lowest in PBEsol but that neither of the two could hold, and the hybrid hasn't tested any other charge. The valence-band top is the perfect cell's highest level, moved by DD-RSH-CAM's own step from its k-point to the true top, and the gap of 2.0 eV is DD-RSH-CAM's by our DFT code. The step from the perfect cell's highest filled level to the valence-band top is 0.45 eV, by two DD-RSH-CAM runs in our DFT code on r²SCAN's structures: the perfect supercell at its one k-point, and the crystal's own cell on a k-mesh. Having only one k-point shifts that level, usually downwards through the exact exchange, and counting the step from it cancels that error. DD-RSH-CAM's share of exact exchange falls from 100% at short range to 14% at long range, which is the inverse of the crystal's electronic permittivity, and is half way between at 0.4 Å. In our tests DD-RSH-CAM gives Cu₂O its measured gap, but makes those of CuCl, CuBr and CuI 0.5 to 0.8 eV too wide.", "As the Fermi level rises through the gap, the defect's charge goes from +2 to +1, then 0. (+2/+1) lies 1.00 eV above the valence-band top and 1.01 eV below the conduction-band bottom. (+1/0) isn't settled: at a charge of 0, a further electron may well be held like the one before it, but this method can't show by how much. It isn't known whether the defect can turn negative.", "Counting from the valence-band top, the study from r²SCAN's energies, in HSE06's gap of 1.4 eV, has (+1/0) not settled.", "At a charge of +2, with four unpaired electrons and 82% of the atoms' spin on one Mn, it has 4 S at 2.36 to 2.42 Å, where Cu had 4 S at 2.28 to 2.33 Å. At a charge of +1, with five unpaired electrons and 98% of the atoms' spin on one Mn, it has 4 S at 2.39 to 2.44 Å, where Cu had 4 S at 2.28 to 2.33 Å.", "These further numbers aren't settled. By DD-RSH-CAM's own states, at +2, +1 and 0, (+1/0) lies 0.76 eV inside the conduction band. The energy of so spread an electron depends on the cell. At its one k-point, the perfect crystal's lowest empty level lies 1.22 eV above the conduction-band bottom, and the electron gains up to 0.26 eV by exchange with itself."]}, "run_times": {"this_property": ["Our DFT code, r²SCAN DFPT permittivity and Born charges with their ground state (6 atoms, 320 k-points, further k-points of its own for the field's response): 56 s on 16 vCPUs (AMD EPYC).", "Our DFT code, RPA@r²SCAN dielectric matrix at one q-point with its ground state (6 atoms, 6 k-points, 1,113 empty bands, 150 eV screening cutoff): 24 s on 16 vCPUs (AMD EPYC).", "Our DFT code, DD-RSH-CAM single point (6 atoms, 135 k-points): 68 s on 16 vCPUs (AMD EPYC).", "Our DFT code, DD-RSH-CAM's screened stand-in single point with band energies (6 atoms, 135 k-points, bands at 1 k-point): 79 s on 16 vCPUs (AMD EPYC).", "Our DFT code, r²SCAN single point (6 atoms, 64 k-points): 9 s on 4 vCPUs (AMD EPYC).", "Our DFT code, HSE06 single point with band energies (6 atoms, 135 k-points, bands at 1 k-point): 70 s on 16 vCPUs (AMD EPYC).", "Our DFT code, r²SCAN single point with band energies (6 atoms, 144 k-points, bands at 4 k-points): 10 s on 4 vCPUs (AMD EPYC).", "Our DFT code, r²SCAN DFPT Γ-point phonons, permittivity and Born charges with their ground state (6 atoms, 320 k-points, further k-points of its own for the field's response): 63 s on 16 vCPUs (AMD EPYC).", "pydefect, finite-size charge corrections, 39 runs: 1 to 3 s each on 4 vCPUs (AMD EPYC), summing to 89 s.", "Our DFT code, DD-RSH-CAM single point of the perfect supercell for the step to the valence-band top (48 atoms, 1 k-point): 15 s on 16 vCPUs (Intel Xeon).", "Our DFT code, DD-RSH-CAM single point with band edges for the step to the valence-band top (6 atoms, 175 k-points): 18 s on 16 vCPUs (Intel Xeon).", "Its runs, timed or not, include those on the perfect crystal, and the semilocal search for the defect's structures."]}}